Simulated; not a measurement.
{"formula": "PdGaF6", "space_group": "P-1", "property": "band gap and magnetic moments under pressure", "method": {"name": "r²SCAN, from cells of slightly less and more volume with the shape and atoms relaxed, at 0 K", "program": "dft", "known_error": "In our tests of r²SCAN on nine mostly stiff crystals without moments, the gap's dE/d ln V was on average 1.0 eV from the measured one and its dE/dP 7 meV per GPa, though a soft crystal's error per GPa can be many times that, and those tests say nothing of a magnet's slopes."}, "notes": ["The remaining notes are on the crystal's structure and ground state.", "r²SCAN can choose the wrong magnetic order, or give one to a crystal that really has none."], "caution": "Some of these results are doubtful; see the notes after them.", "structure": {"cell": {"a": 4.908, "b": 4.927, "c": 5.304, "alpha": 62.81, "beta": 89.69, "gamma": 61.44}, "sites": [["Pd", "1a", 0, 0, 0], ["Ga", "1f", 0.5, 0, 0.5], ["F", "2i", 0.1132, 0.1437, 0.2526], ["F", "2i", 0.2507, 0.1523, 0.7433], ["F", "2i", 0.4198, 0.4571, 0.2697]], "relaxed_in": "r²SCAN", "starting_structure": "a calculated one from the Alexandria database"}, "values": {"gap_slope_with_pressure_meV_per_GPa": -9.1, "gap_slope_with_log_volume_eV": 0.38, "least_direct_gap_slope_with_log_volume_eV": 0.06, "log_moment_slope_with_log_volume": -0.06, "hydrostatic_bulk_modulus_GPa": 41.5}, "ground_state": {"method": "r²SCAN", "program": "dft", "energy_above_hull_meV_per_atom": 53, "band_gap_eV": 1.05, "magnetic_order": "antiferromagnetic"}, "notes_on_the_results": {"notes": ["With 2% less and more volume (steps of 0.02 in ln V), and the shape and atoms relaxed, in the same magnetic order, the pressure changes by +0.90 and −0.76 GPa, which is a bulk modulus of 41.5 GPa. Each 1% of volume changes a by 0.45%, b by 0.54% and c by 0.17%, and the angles too.", "The r²SCAN gap changes by −7 meV when squeezed and by +8 meV when stretched, so dE/d ln V is 0.38 eV and dE/dP is −9.1 meV per GPa.", "The least direct gap changes by 0 meV when squeezed and by +2 meV when stretched, so its dE/d ln V is 0.06 eV and its dE/dP is −1.4 meV per GPa. The two sides differ, so that slope is rough.", "The integral of the spin density's size, which is 0.13 μB per atom, changes by +0.10% when squeezed and by −0.12% when stretched, so d ln m/d ln V is −0.06.", "A slope of under 1 eV in the volume is within the method's error, so even its sign is unsure.", "The remaining notes are on the crystal's structure and ground state.", "Without a U, the gap in r²SCAN of a compound with moments on an open d shell can be several times too narrow."]}, "run_times": {"this_property": ["r²SCAN relaxation in a fixed cell, 11 runs (16 atoms, 200 k-points, spin-polarised): from 22 s (4 steps) to 41 s (5 steps) on 16 vCPUs (AMD EPYC), summing to 5.9 min.", "r²SCAN single point with band energies, 3 runs (16 atoms, 200 k-points, bands at 74 k-points, spin-polarised): 20 to 25 s each on 16 vCPUs (AMD EPYC), summing to 69 s.", "Together these used 1.9 vCPU-hours."]}}